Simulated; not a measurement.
{"formula": "Cu4ZrTe4", "space_group": "I-42m", "property": "band gap under pressure", "method": {"name": "r²SCAN+rVV10, from cells of slightly less and more volume with the shape and atoms relaxed, at 0 K", "program": "dft", "known_error": "In our tests of r²SCAN on nine mostly stiff crystals without moments, the gap's dE/d ln V was on average 1.0 eV from the measured one and its dE/dP 7 meV per GPa, though a soft crystal's error per GPa can be many times that."}, "notes": ["The slopes leave out spin–orbit coupling, which can change them.", "The remaining notes are on the crystal's structure and ground state.", "r²SCAN+rVV10 puts Cu's and Ag's filled d levels too high, so such a compound's gap is typically 0.6 to 1.1 eV too narrow, and can close."], "values": {"gap_slope_with_pressure_meV_per_GPa": -31.5, "gap_slope_with_log_volume_eV": 1.88, "least_direct_gap_slope_with_log_volume_eV": 1.25, "hydrostatic_bulk_modulus_GPa": 59.6}, "structure": {"cell": {"a": 5.987, "c": 12.25}, "sites": [["Cu", "4c", 0, 0.5, 0], ["Cu", "4e", 0, 0, 0.2343], ["Zr", "2a", 0, 0, 0], ["Te", "8i", 0.2355, 0.2355, 0.3716]], "relaxed_in": "r²SCAN+rVV10", "starting_structure": "a calculated one from the Alexandria database"}, "ground_state": {"method": "r²SCAN+rVV10", "program": "dft", "energy_above_hull_meV_per_atom": 58, "band_gap_eV": 1.31, "band_gap_with_spin_orbit_eV": 1.24, "magnetic_order": "none"}, "notes_on_the_results": {"notes": ["With 2% less and more volume (steps of 0.02 in ln V), and the shape and atoms relaxed, the pressure changes by +1.26 and −1.13 GPa, which is a bulk modulus of 59.6 GPa. Each 1% of volume changes a by 0.37% and c by 0.26%.", "The r²SCAN+rVV10 gap changes by −38 meV when squeezed and by +37 meV when stretched, so dE/d ln V is 1.88 eV and dE/dP is −31.5 meV per GPa.", "The least direct gap changes by −25 meV when squeezed and by +25 meV when stretched, so its dE/d ln V is 1.25 eV and its dE/dP is −20.9 meV per GPa."]}, "run_times": {"this_property": ["r²SCAN+rVV10 relaxation in a fixed cell, 5 runs (9 atoms, 200 k-points): from 10 s (2 steps) to 17 s (3 steps) on 16 vCPUs (AMD EPYC), summing to 64 s.", "r²SCAN+rVV10 single point with band energies, 3 runs (9 atoms, 75 k-points): from 17 s to 18 s (both of those: bands at 32 k-points) on 4 vCPUs (AMD EPYC), summing to 53 s.", "Together these used 21 vCPU-minutes."]}}